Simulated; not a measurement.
{"material": "Na(110) on BaF₂(111) (fluorite structure)", "family": "metal films on oxides and halides", "design": {"metal": "Na(110)", "substrate": "BaF2(111)"}, "interface": "Na(110) on BaF₂(111) (fluorite structure)", "metal_structure": "bcc", "model": "A clean film on a clean face, at 0 K. It is strained to a common cell with at least six of its atoms to a layer, and never to a smaller one or a multiple of that, even where the two lattices match, so it usually meets the face at many different sites. The work of adhesion is the work to part them, or twice the metal's surface energy if that is less. The contact angle follows from it by the Young–Dupré equation.", "method": "r²SCAN+rVV10 with PAW at 450 eV, in the DFT code. The learned potential PET-MAD searched for the face's reconstruction and the film's placing, and DFT relaxed the lowest that it found, with the ceramic's lower half held and the film's outer layers rigid. There is no dipole correction. Each material's crystal and surface energy, and an insulator's band edges, were calculated once beforehand, and aren't among this design's timed runs.", "check_against_measurements": {"summary": "The work of adhesion was compared with published wetting, mostly read at second hand (Harding 1970, Ogino 1973, Li 1992, Gladkikh 2015, and others). Nearly all is of liquid drops, whose works were divided by 0.78, the median ratio of the liquids' measured tensions to the calculated surface energies. On 46 pairs, changes were 0.73 J/m² off, against 0.84 for predicting none, but changes of substrate alone were no better than predicting none, and Fe, Co and Ni on silica came out about 1 J/m² too low. So the least change is supported only for a change of metal. A single contact angle, fitted to all pairs, does better, at 0.60. Pairs that reacted in the laboratory were left out, though some are allowed here, such as Ti on MgO. The angle was not scored, and the height and the barrier are unchecked. Three pairs that were found later, on Y₂O₃ and BaTiO₃, were missed by 0.4 to 0.6 J/m², and leave those figures nearly as they are. Only 16 of the listed crystals were compared, so the rest are unchecked, as are films of Sb, Bi and compounds.", "properties": {"work of adhesion": {"bar": "missed, with an error in a change of 0.73 J/m² where at most 0.45 was allowed, and 73% of signs right where 80% were needed", "least_change_taken_as_resolved": "0.8 J/m²"}}, "failed": {"a work of adhesion's change between two substrates": "an error in a change of 0.68 J/m², against a bar of 0.45 and 0.60 for predicting no change"}}, "caution": "Some of these results are doubtful; see the notes after them.", "work_of_adhesion_J_per_m2": 0.26, "work_to_part_J_per_m2": 0.26, "work_to_part_before_sides_relax_J_per_m2": 0.37, "work_to_part_by_PET_MAD_J_per_m2": 0.35, "given_back_as_sides_relax_J_per_m2": {"film": 0.08, "ceramic": 0.02}, "contact_angle_degrees": 90, "metal_surface_energy_J_per_m2": 0.26, "ceramic_surface_energy_mean_of_both_faces_J_per_m2": 0.43, "first_layer_above_highest_ceramic_atom_angstrom": 2.47, "first_layer_to_nearest_ceramic_atom": {"Na–F": {"least_angstrom": 2.32, "mean_angstrom": 2.72, "film_atoms": 9, "film_atoms_near_the_least": 7, "near_means_within_angstrom": 0.35}, "Na–Ba": {"least_angstrom": 3.69, "mean_angstrom": 3.94, "film_atoms": 9, "film_atoms_near_the_least": 7, "near_means_within_angstrom": 0.35}}, "in_the_top_angstrom_of_a_cell_of_the_bare_face": "1 F and 1 Ba", "area_angstrom2": 115.1, "film_principal_strains": [0.0351, -0.014], "angle_as_laid_between_film_shortest_in_plane_bond_and_face_shortest_repeat_degrees": 6.6, "k_mesh": [6, 1, 1], "electron_barrier_with_HSE06_edges_eV": 1.62, "ceramic_HSE06_gap_on_its_mesh_eV": 8.87, "barrier_range_over_the_middle_atoms_eV": 0.18, "barrier_definition": "The bulk's HSE06 conduction edge, lined up on the electrostatic potential at the slab's middle atoms, less the slab's r²SCAN+rVV10 Fermi level. The range is the span of those atoms' line-ups. That span is between single sites of a thin, relaxed slab, and isn't the mean's error. In 173 test designs the innermost atoms alone moved the mean by at most about 0.25 eV.", "bulk_HSE06_and_r2SCAN_edges_seconds_on_16_CPUs": 5, "structure_relaxed_by_PET_MAD": {"cell_angstrom": [[4.357, 0.0, 0.0], [-2.178, 26.412, 0.0], [0.0, 0.0, 31.241]], "elements": ["F", "F", "F", "F", "F", "F", "F", "Ba", "Ba", "Ba", "Ba", "Ba", "Ba", "Ba", "F", "F", "F", "F", "F", "F", "F", "F", "F", "F", "F", "F", "F", "F", "Ba", "Ba", "Ba", "Ba", "Ba", "Ba", "Ba", "F", "F", "F", "F", "F", "F", "F", "F", "F", "F", "F", "F", "F", "F", "Ba", "Ba", "Ba", "Ba", "Ba", "Ba", "Ba", "F", "F", "F", "F", "F", "F", "F", "Na", "Na", "Na", "Na", "Na", "Na", "Na", "Na", "Na", "Na", "Na", "Na", "Na", "Na", "Na", "Na", "Na", "Na", "Na", "Na", "Na", "Na", "Na", "Na", "Na", "Na", "Na", "Na", "Na", "Na", "Na", "Na", "Na", "Na", "Na", "Na"], "positions_angstrom": [[0.006, 25.154, 5.5], [0.006, 17.608, 5.5], [2.184, 21.381, 5.5], [0.006, 10.062, 5.5], [2.184, 13.835, 5.5], [0.006, 2.515, 5.5], [2.184, 6.288, 5.5], [2.18, 23.896, 6.322], [2.18, 16.35, 6.322], [0.002, 20.123, 6.322], [2.18, 8.804, 6.322], [0.002, 12.577, 6.322], [2.18, 1.257, 6.322], [0.002, 5.03, 6.322], [0.006, 22.639, 7.232], [0.006, 15.093, 7.232], [2.184, 18.866, 7.232], [0.006, 7.547, 7.232], [2.184, 11.32, 7.232], [0.006, 0.0, 7.232], [2.184, 3.774, 7.232], [2.18, 23.897, 8.972], [2.18, 16.351, 8.972], [0.002, 20.124, 8.972], [2.18, 8.805, 8.972], [0.002, 12.578, 8.972], [2.18, 1.259, 8.972], [0.002, 5.032, 8.972], [-0.0, 22.639, 9.886], [-0.0, 15.092, 9.886], [2.178, 18.866, 9.886], [-0.0, 7.546, 9.886], [2.178, 11.319, 9.886], [0.0, 0.0, 9.886], [2.178, 3.773, 9.886], [-0.011, 25.157, 10.876], [0.009, 17.621, 10.926], [2.166, 21.372, 10.88], [0.026, 10.051, 10.873], [2.198, 13.84, 10.87], [-0.007, 2.518, 10.873], [2.184, 6.296, 10.926], [-0.06, 22.653, 12.635], [0.086, 15.123, 12.666], [2.206, 18.862, 12.708], [0.012, 7.526, 12.706], [2.274, 11.327, 12.629], [-2.238, 26.402, 12.636], [2.13, 3.781, 12.667], [-0.068, 25.153, 13.452], [0.048, 17.627, 13.534], [2.112, 21.401, 13.455], [0.105, 10.066, 13.442], [2.274, 13.835, 13.44], [-0.054, 2.493, 13.443], [2.175, 6.283, 13.535], [2.096, 23.924, 14.532], [2.326, 16.274, 14.614], [-0.07, 20.247, 14.577], [2.302, 8.899, 14.57], [0.128, 12.581, 14.523], [2.097, 1.238, 14.528], [-0.088, 4.93, 14.601], [3.742, 4.287, 16.747], [6.185, 1.087, 16.758], [2.744, 9.521, 16.728], [5.416, 6.909, 17.555], [2.944, 15.709, 16.745], [4.874, 12.576, 16.742], [3.946, 21.0, 16.732], [5.703, 18.415, 17.533], [6.232, 24.108, 16.762], [5.756, 3.798, 19.746], [3.706, 0.886, 19.723], [5.355, 9.809, 19.798], [3.35, 6.789, 20.101], [5.419, 15.486, 19.759], [3.136, 12.648, 19.704], [5.836, 21.488, 19.752], [3.479, 18.49, 20.09], [3.732, 24.41, 19.725], [3.465, 3.848, 22.765], [5.643, 0.913, 22.765], [3.465, 9.717, 22.765], [5.643, 6.782, 22.765], [3.465, 15.586, 22.765], [5.643, 12.652, 22.765], [3.465, 21.456, 22.765], [5.643, 18.521, 22.765], [5.643, 24.39, 22.765], [5.643, 3.848, 25.741], [3.465, 0.913, 25.741], [5.643, 9.717, 25.741], [3.465, 6.782, 25.741], [5.643, 15.586, 25.741], [3.465, 12.652, 25.741], [5.643, 21.456, 25.741], [3.465, 18.521, 25.741], [3.465, 24.39, 25.741]]}, "structure_relaxed_by_DFT": {"cell_angstrom": [[4.357, 0.0, 0.0], [-2.178, 26.412, 0.0], [0.0, 0.0, 31.241]], "elements": ["F", "F", "F", "F", "F", "F", "F", "Ba", "Ba", "Ba", "Ba", "Ba", "Ba", "Ba", "F", "F", "F", "F", "F", "F", "F", "F", "F", "F", "F", "F", "F", "F", "Ba", "Ba", "Ba", "Ba", "Ba", "Ba", "Ba", "F", "F", "F", "F", "F", "F", "F", "F", "F", "F", "F", "F", "F", "F", "Ba", "Ba", "Ba", "Ba", "Ba", "Ba", "Ba", "F", "F", "F", "F", "F", "F", "F", "Na", "Na", "Na", "Na", "Na", "Na", "Na", "Na", "Na", "Na", "Na", "Na", "Na", "Na", "Na", "Na", "Na", "Na", "Na", "Na", "Na", "Na", "Na", "Na", "Na", "Na", "Na", "Na", "Na", "Na", "Na", "Na", "Na", "Na", "Na", "Na"], "positions_angstrom": [[0.006, 25.154, 5.5], [0.006, 17.608, 5.5], [2.184, 21.381, 5.5], [0.006, 10.062, 5.5], [2.184, 13.835, 5.5], [0.006, 2.515, 5.5], [2.184, 6.288, 5.5], [2.18, 23.896, 6.322], [2.18, 16.35, 6.322], [0.002, 20.123, 6.322], [2.18, 8.804, 6.322], [0.002, 12.577, 6.322], [2.18, 1.257, 6.322], [0.002, 5.03, 6.322], [0.006, 22.639, 7.232], [0.006, 15.093, 7.232], [2.184, 18.866, 7.232], [0.006, 7.547, 7.232], [2.184, 11.32, 7.232], [0.006, 0.0, 7.232], [2.184, 3.774, 7.232], [2.18, 23.897, 8.972], [2.18, 16.351, 8.972], [0.002, 20.124, 8.972], [2.18, 8.805, 8.972], [0.002, 12.578, 8.972], [2.18, 1.259, 8.972], [0.002, 5.032, 8.972], [0.0, 22.639, 9.886], [0.0, 15.092, 9.886], [2.178, 18.866, 9.886], [0.0, 7.546, 9.886], [2.178, 11.319, 9.886], [0.0, 0.0, 9.886], [2.178, 3.773, 9.886], [-0.013, 25.157, 10.796], [0.008, 17.616, 10.833], [2.162, 21.38, 10.789], [0.022, 10.058, 10.784], [2.194, 13.834, 10.784], [-0.012, 2.51, 10.789], [2.176, 6.292, 10.829], [-0.061, 22.658, 12.514], [0.088, 15.115, 12.536], [2.214, 18.865, 12.558], [-0.009, 7.53, 12.553], [2.269, 11.326, 12.509], [-2.241, 26.401, 12.524], [2.119, 3.773, 12.535], [-0.073, 25.151, 13.43], [0.072, 17.632, 13.51], [2.11, 21.397, 13.415], [0.103, 10.063, 13.405], [2.275, 13.832, 13.408], [-0.064, 2.494, 13.412], [2.135, 6.292, 13.505], [2.094, 23.919, 14.318], [2.323, 16.289, 14.362], [-0.07, 20.22, 14.315], [2.292, 8.874, 14.311], [0.118, 12.577, 14.303], [2.093, 1.234, 14.319], [-0.106, 4.95, 14.346], [3.76, 4.406, 16.604], [6.24, 1.139, 16.63], [2.713, 9.395, 16.58], [5.438, 6.897, 17.681], [2.885, 15.763, 16.61], [4.794, 12.548, 16.601], [3.955, 20.844, 16.586], [5.73, 18.402, 17.611], [6.28, 24.027, 16.628], [5.775, 3.802, 19.646], [3.723, 0.884, 19.638], [5.351, 9.821, 19.723], [3.352, 6.802, 20.183], [5.38, 15.496, 19.704], [3.111, 12.657, 19.579], [5.833, 21.493, 19.652], [3.482, 18.515, 20.15], [3.742, 24.416, 19.632], [3.45, 3.847, 22.752], [5.628, 0.912, 22.752], [3.45, 9.716, 22.752], [5.628, 6.781, 22.752], [3.45, 15.585, 22.752], [5.628, 12.651, 22.752], [3.45, 21.455, 22.752], [5.628, 18.52, 22.752], [5.628, 24.389, 22.752], [5.628, 3.847, 25.729], [3.45, 0.912, 25.729], [5.628, 9.716, 25.729], [3.45, 6.781, 25.729], [5.628, 15.585, 25.729], [3.45, 12.651, 25.729], [5.628, 21.455, 25.729], [3.45, 18.52, 25.729], [3.45, 24.389, 25.729]]}, "notes_on_the_results": {"warnings": ["The first layer's atoms have moved sideways against one another by 0.6 Å in rms, so that layer has turned or rearranged under the rest of the film, and the results are for that structure. In PET-MAD this placing takes 0.35 J/m² to part, against a median of 0.35 for all 16."]}, "run_times": ["search of a film's placings with PET-MAD (99 atoms): 50 s on 16 vCPUs (AMD EPYC).", "r²SCAN+rVV10 relaxation of a slab, 5 runs (36 to 99 atoms): 17 to 238 s each on 16 vCPUs (AMD EPYC, Intel Xeon).", "r²SCAN+rVV10 levels of a slab (99 atoms): 47 s on 16 vCPUs (AMD EPYC)."]}